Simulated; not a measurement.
{"formula": "V2O3(OH)", "space_group": "Pm", "property": "electric field gradients and quadrupole couplings", "method": {"name": "r²SCAN+U (U = 1 eV on V)", "program": "dft", "known_error": "In our tests on 74 crystals, none a known magnet or with a U, 83 quadrupole couplings lay typically 10% from the measured ones, but small ones can be far off, and in four salts with nearly degenerate d orbitals Fe's Mössbauer splittings were mostly 1.6 to 3 times too large."}, "notes": ["The gradients are for atoms at rest. Vzz is the tensor's principal value of largest size. A coupling is the size of eQVzz/h, for the isotope's tabulated quadrupole moment Q (Stone, IAEA, INDC(NDS)-0833, 2021). A site's number counts its element's sites in the structure's order.", "The gradients are those of the magnetic state, whose order, uneven filling of the orbitals or slight distortion can give a site a gradient or an asymmetry that the structure's symmetry forbids. Where it makes a site's atoms differ, the largest is given. An NQR line leaves out the hyperfine field of that order, which would split it.", "Our tests had no ²H. Where water or a CH₃, NH₃ or NH₄ group turns, a measured coupling is an average, and can be far smaller.", "The remaining notes are on the crystal's structure and ground state.", "In our tests on oxides, the gap in r²SCAN with a U missed measured ones by 0.5 eV on average, and was about as often too wide as too narrow.", "r²SCAN+U can choose the wrong magnetic order, or give one to a crystal that really has none."], "caution": "The crystal's structure or ground state is in some doubt; see the notes after the results.", "structure": {"cell": {"a": 4.486, "b": 2.977, "c": 4.771, "beta": 93.34}, "sites": [["V", "1a", 0, 0, 0], ["V", "1b", 0.4653, 0.5, 0.5359], ["O", "1a", 0.2386, 0, 0.7129], ["O", "1a", 0.7104, 0, 0.3669], ["O", "1b", 0.183, 0.5, 0.2125], ["O", "1b", 0.7548, 0.5, 0.8573], ["H", "1a", 0.8955, 0, 0.4866]], "relaxed_in": "r²SCAN+U (U = 1 eV on V)", "starting_structure": "a calculated one from the Materials Project"}, "values": {"sites": {"V1": {"Vzz_1e21_V_per_m2": 11.2, "asymmetry": 0.17, "Vzz_axis": "towards a neighbouring O", "isotope": "51V", "quadrupole_coupling_size_MHz": 14.1, "highest_NQR_line_MHz": 3.02}, "V2": {"Vzz_1e21_V_per_m2": 7.18, "asymmetry": 0.25, "Vzz_axis": "at 69° to its shortest bond (to O)", "isotope": "51V", "quadrupole_coupling_size_MHz": 9.02, "highest_NQR_line_MHz": 1.92}, "O1": {"Vzz_1e21_V_per_m2": 2.03, "asymmetry": 0.25, "isotope": "17O", "quadrupole_coupling_size_MHz": 1.26, "highest_NQR_line_MHz": 0.372}, "O2": {"Vzz_1e21_V_per_m2": 8.48, "asymmetry": 0.41, "isotope": "17O", "quadrupole_coupling_size_MHz": 5.25, "highest_NQR_line_MHz": 1.53}, "O3": {"Vzz_1e21_V_per_m2": -1.48, "asymmetry": 0.01, "isotope": "17O", "quadrupole_coupling_size_MHz": 0.916, "highest_NQR_line_MHz": 0.275}, "O4": {"Vzz_1e21_V_per_m2": -1.83, "asymmetry": 0.13, "isotope": "17O", "quadrupole_coupling_size_MHz": 1.14, "highest_NQR_line_MHz": 0.34}, "H": {"Vzz_1e21_V_per_m2": 3.48, "asymmetry": 0.07, "isotope": "2H", "quadrupole_coupling_size_MHz": 0.24, "highest_NQR_line_MHz": 0.184}}}, "ground_state": {"method": "r²SCAN+U", "program": "dft", "energy_above_hull_meV_per_atom": 30, "magnetic_order": "ferromagnetic"}, "notes_on_the_results": {"notes": ["By Löwdin's projections, V1's d orbitals hold 3.17 electrons, and dxy + dx²−y² − (dxz + dyz)/2 − dz² is +0.56, with z along the axis of Vzz; V2's d orbitals hold 3.23 electrons, and dxy + dx²−y² − (dxz + dyz)/2 − dz² is +0.39, with z along the axis of Vzz. These counts move charge from anions to cations, so they compare only between sites with like neighbours, and to about 0.03 electron. A positive imbalance makes Vzz more positive, but uneven p orbitals, which aren't counted, often outweigh it.", "The remaining notes are on the crystal's structure and ground state.", "Another structure of this formula, one built by analogy in space group Pmc2_1, lies 27 meV per atom below the crystal.", "The gap depends on the magnetic order: on the k-points of the final runs in r²SCAN+U, an order with opposed spins at +16.7 meV per V has a gap about 0.4 eV wider than the given order's.", "The electrons with a U may settle in several states, and this is the lowest that a search found in this cell."]}, "run_times": {"this_property": ["r²SCAN+U single point with electric field gradients (7 atoms, 720 k-points, spin-polarised): 36 s on 16 vCPUs (Intel Xeon).", "r²SCAN+U single point (7 atoms, 720 k-points, spin-polarised): 31 s on 16 vCPUs (Intel Xeon).", "Together these used 18 vCPU-minutes."]}}